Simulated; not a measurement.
{"formula": "Sr3Ta6Si4O26", "space_group": "P-62m", "property": "band gap", "method": {"name": "HSE06, without phonons or spin–orbit coupling, but for the values that name the coupling", "program": "dft"}, "notes": ["The change that spin–orbit coupling makes to the gap is from HSE06 made self-consistent with it."], "values": {"band_gap_eV": 4.75, "gap_type": "direct", "valence_top_at": "Γ", "conduction_bottom_at": "Γ", "least_direct_gap_eV": 4.75, "band_gap_with_spin_orbit_eV": 4.72, "least_direct_gap_with_spin_orbit_eV": 4.72}, "structure": {"cell": {"a": 8.932, "c": 7.633}, "sites": [["Sr", "3f", 0.3993, 0, 0], ["Ta", "6i", 0.7616, 0, 0.255], ["Si", "4h", "1/3", "2/3", 0.2891], ["O", "2d", "1/3", "2/3", 0.5], ["O", "3f", 0.7848, 0, 0], ["O", "3g", 0.713, 0, 0.5], ["O", "6i", 0.187, 0, 0.2713], ["O", "12l", 0.1774, 0.6868, 0.2061]], "relaxed_in": "r²SCAN", "starting_structure": "a measured one from the Crystallography Open Database"}, "ground_state": {"method": "r²SCAN", "program": "dft", "energy_above_hull_meV_per_atom": 5, "band_gap_eV": 3.73, "band_gap_with_spin_orbit_eV": 3.69, "magnetic_order": "none"}, "notes_on_the_results": {"on_the_method": {"known_error": "In our tests on 35 oxides of early transition metals to which it gave over 4 eV, HSE06's gap was always wider than the measured one, mostly an edge of absorption, by 1.0 eV on average."}}, "run_times": {"this_property": ["HSE06 single point, 2 runs (39 atoms): 29 s (12 k-points) and 42 s (3×3×3 k-mesh) on 16 vCPUs (AMD EPYC).", "HSE06+SOC single point (39 atoms, 12 k-points): 1.8 min on 32 vCPUs (AMD EPYC).", "Together these used 75 vCPU-minutes."]}}